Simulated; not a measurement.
{"formula": "Ca5SeS4", "space_group": "C2/m", "property": "relaxed structure and formation energy", "method": {"name": "r²SCAN", "program": "dft", "known_error": "On compounds other than oxides and halides in our tests, it missed measured formation enthalpies by 0.06 eV per atom and volumes by 1.6% on average. Its competing phases and elements may have used any of our builds. Put on one zero, their energies agreed within 0.13 meV per atom in nine of ten, but about one magnetic run in fifty ended in another state."}, "notes": ["A learned potential took the relaxation's first steps, and DFT finished it. No distortion of lower symmetry was looked for, except any that an order of spins or orbitals brings, so the crystal may be unstable against one.", "The hull is built from a list of measured and predicted phases of these elements, in the same method. Most of those were relaxed by a learned potential and then loosely by DFT, which in a few left the potential's cell as it was.", "A label such as Ca1 counts that element's sites, in the structure's order.", "The formation energy is relative to fcc Ca, trigonal Se and orthorhombic S₈.", "Our list of phases has no other structure of this formula, so none was compared.", "The gap in r²SCAN is typically 20 to 30% too narrow, by our tests."], "structure": {"cell": {"a": 13.471, "b": 4.06, "c": 9.952, "beta": 119.5}, "sites": [["Ca", "2a", 0, 0, 0], ["Ca", "4i", 0.2022, 0, 0.805], ["Ca", "4i", 0.3968, 0, 0.6038], ["Se", "2c", 0, 0, 0.5], ["S", "4i", 0.2004, 0, 0.298], ["S", "4i", 0.4006, 0, 0.0993]], "relaxed_in": "r²SCAN", "before_relaxation": {"source": "a calculated one from the Alexandria database", "space_group": "C2/m", "cell": {"a": 13.523, "b": 4.075, "c": 9.991, "beta": 119.5}, "sites": [["Ca", "2a", 0, 0, 0], ["Ca", "4i", 0.2023, 0, 0.8052], ["Ca", "4i", 0.3966, 0, 0.604], ["Se", "2c", 0, 0, 0.5], ["S", "4i", 0.2005, 0, 0.298], ["S", "4i", 0.4006, 0, 0.0992]]}}, "values": {"formation_energy_eV_per_atom": -2.428, "energy_above_hull_meV_per_atom": 6, "cohesive_energy_eV_per_atom": 4.9, "band_gap_eV": 2.66, "gap_is_direct": false, "least_direct_gap_eV": 3.12, "density_g_per_cm3": 2.86, "volume_Å3_per_atom": 23.69, "magnetic_order": "none", "dimensions_of_bonding": 3, "is_polar": false, "nearest_neighbours_Å": {"Ca–S": 2.83, "Ca–Se": 2.91}, "neighbours": {"Ca1": "6 S at 2.86 Å [CaS₆ octahedron]", "Ca2": "5 S (1 at 2.83 and 4 at 2.87 Å) and 1 Se at 2.91 Å [CaS₅Se octahedron]", "Ca3": "4 S (2 at 2.84, 1 at 2.87 and 1 at 2.89 Å) and 2 Se at 2.92 Å [CaS₄Se₂ octahedron]", "Se": "6 Ca (2 at 2.91 and 4 at 2.92 Å)", "S1": "6 Ca at 2.84 to 2.89 Å", "S2": "6 Ca (1 at 2.83, 2 at 2.86 and 3 at 2.87 Å)"}, "shortest_distances_of_other_pairs_Å": {"Ca–Ca": 3.99}, "lowest_mixture_of_other_formulas": [{"formula": "CaS", "space_group": "Fm-3m", "share_of_atoms": 0.8, "formation_energy_eV_per_atom": -2.461, "structure_is_from": "the Materials Project"}, {"formula": "CaSe", "space_group": "Fm-3m", "share_of_atoms": 0.2, "formation_energy_eV_per_atom": -2.324, "structure_is_from": "the Materials Project"}], "energy_above_that_mixture_meV_per_atom": 6}, "notes_on_the_results": {"notes": ["Through its 6 S, Ca1 shares edges with 12 Ca, and corners with 6 Ca (Ca–S–Ca 178 to 179°). Through its 1 Se and 5 S, Ca2 shares edges with 12 Ca, and corners with 6 Ca (Ca–S/Se–Ca 179 to 180°). Through its 2 Se and 4 S, Ca3 shares edges with 12 Ca, and corners with 6 Ca (Ca–S/Se–Ca 178 to 180°).", "The relaxed crystal is itself among the listed phases, one from Alexandria.", "No moments survive from a start with parallel spins.", "The band gap is indirect, from Γ to the zone-boundary point k = (0.5, 0.5, 0). The least direct gap lies at the zone-boundary point k = (1, 0, 0). Here k is in the reciprocal axes of the conventional cell."]}, "run_times": {"relaxation_and_ground_state": ["The learned potential PET-MAD, first guess at the structure, which DFT may not use (10 atoms): 13 s on 4 vCPUs (Intel Xeon).", "r²SCAN single point, 2 runs (10 atoms): 16 s (48 k-points, spin-polarised) and 22 s (180 k-points) on 4 vCPUs (AMD EPYC).", "r²SCAN relaxation (10 atoms, 48 k-points, 4 steps): 14 s on 4 vCPUs (AMD EPYC).", "r²SCAN single point with band energies (10 atoms, 48 k-points, bands at 89 k-points): 10 s on 16 vCPUs (AMD EPYC).", "r²SCAN single point with band energies (10 atoms, 48 k-points, bands at 17 k-points): 12 s on 4 vCPUs (AMD EPYC).", "Together these used 7.8 vCPU-minutes."]}}